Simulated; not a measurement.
{"formula": "NbMoNi14", "space_group": "P4/mmm", "property": "relaxed structure and formation energy", "method": {"name": "r²SCAN", "program": "dft", "known_error": "On magnetic metals in our tests, it missed measured formation enthalpies by 0.08 eV per atom and volumes by 2% on average. Its competing phases and elements may have used any of our builds. Put on one zero, their energies agreed within 0.13 meV per atom in nine of ten, but about one magnetic run in fifty ended in another state."}, "notes": ["A learned potential took the relaxation's first steps, and DFT finished it. No distortion of lower symmetry was looked for, except any that an order of spins or orbitals brings, so the crystal may be unstable against one.", "The hull is built from a list of measured and predicted phases of these elements, in the same method. Most of those were relaxed by a learned potential and then loosely by DFT, which in a few left the potential's cell as it was.", "In our tests the cohesive energies of 22 transition metals missed by 0.4 eV per atom on average, and a compound carries its elements' errors in proportion.", "The states at the Fermi level are averaged over about 0.1 eV.", "A label such as Ni1 counts that element's sites, in the structure's order.", "The formation energy is relative to bcc Nb, bcc Mo and ferromagnetic fcc Ni.", "Our list of phases has no other structure of this formula, so none was compared.", "r²SCAN can give a metal moments that are too large, or that the real one lacks, and can choose the wrong order."], "caution": "Some of these results are doubtful; see the notes after them.", "structure": {"cell": {"a": 5.051, "c": 6.997}, "sites": [["Nb", "1a", 0, 0, 0], ["Mo", "1c", 0.5, 0.5, 0], ["Ni", "1b", 0, 0, 0.5], ["Ni", "1d", 0.5, 0.5, 0.5], ["Ni", "2e", 0, 0.5, 0.5], ["Ni", "2f", 0, 0.5, 0], ["Ni", "8r", 0.252, 0.252, 0.2563]], "relaxed_in": "r²SCAN", "before_relaxation": {"source": "a calculated one from the Alexandria database", "space_group": "P4/mmm", "cell": {"a": 5.106, "c": 7.088}, "sites": [["Nb", "1a", 0, 0, 0], ["Mo", "1c", 0.5, 0.5, 0], ["Ni", "1b", 0, 0, 0.5], ["Ni", "1d", 0.5, 0.5, 0.5], ["Ni", "2e", 0, 0.5, 0.5], ["Ni", "2f", 0, 0.5, 0], ["Ni", "8r", 0.2521, 0.2521, 0.2553]]}}, "values": {"formation_energy_eV_per_atom": -0.043, "energy_above_hull_meV_per_atom": 43, "cohesive_energy_eV_per_atom": 4.87, "band_gap_eV": 0.0, "states_at_fermi_level_per_eV_per_atom": 1.0, "unenhanced_sommerfeld_coefficient_mJ_per_K2_per_mol_of_atoms": 2.35, "density_g_per_cm3": 9.4, "volume_Å3_per_atom": 11.16, "magnetic_order": "ferromagnetic", "kind_of_order_is_decided_in_this_method": false, "net_moment_μB_per_formula_unit": 4.01, "dimensions_of_bonding": 3, "is_polar": false, "nearest_neighbours_Å": {"Ni–Ni": 2.46, "Mo–Ni": 2.52, "Nb–Ni": 2.53}, "neighbours": {"Nb": "12 Ni (4 at 2.53 and 8 at 2.54 Å) [cuboctahedron]", "Mo": "12 Ni (8 at 2.52 and 4 at 2.53 Å) [cuboctahedron]", "Ni1, Ni2 and Ni3": "12 Ni at 2.46 to 2.53 Å [cuboctahedron]", "Ni4": "2 Nb at 2.53 Å, 2 Mo at 2.53 Å and 8 Ni at 2.53 Å [cuboctahedron]", "Ni5": "10 Ni at 2.46 to 2.55 Å, 1 Mo at 2.52 Å and 1 Nb at 2.54 Å [cuboctahedron]"}, "shortest_distances_of_other_pairs_Å": {"Nb–Mo": 3.57}, "lowest_mixture_of_other_formulas": [{"formula": "NbMoNi6", "space_group": "Pmm2", "share_of_atoms": 0.5, "formation_energy_eV_per_atom": -0.171, "structure_is_from": "the Materials Project"}, {"formula": "Ni", "share_of_atoms": 0.5}], "energy_above_that_mixture_meV_per_atom": 43}, "notes_on_the_results": {"notes": ["The magnetic order is undecided, since the lowest states are too close to rank with confidence."]}, "run_times": {"relaxation_and_ground_state": ["The learned potential PET-OMat, first guess at the structure, which DFT may not use (16 atoms): 8 s on 4 vCPUs (Intel Xeon).", "r²SCAN single point, 5 runs (16 atoms): from 20 s to 1.7 min (both of those: 256 k-points, spin-polarised, light settings) on 4 vCPUs, summing to 3.6 min.", "r²SCAN single point, 14 runs (spin-polarised): from 17 s (16 atoms, 256 k-points, light settings) to 2.8 min (32 atoms, 600 k-points) on 16 vCPUs, summing to 15 min.", "r²SCAN relaxation, 3 runs (spin-polarised): from 26 s (16 atoms, 216 k-points, 5 steps) to 2.6 min (32 atoms, 600 k-points, 4 steps) on 16 vCPUs (AMD EPYC), summing to 5.6 min.", "r²SCAN single point (16 atoms, 256 k-points, spin-polarised, light settings): 2.5 min on 4 vCPUs (AMD EPYC).", "r²SCAN single point with band energies (16 atoms, 1,200 k-points, bands at 138 k-points, spin-polarised): 46 s on 16 vCPUs (AMD EPYC).", "Together these used 6.0 vCPU-hours."]}}